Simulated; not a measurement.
{"formula": "LiSr4Si4N8F", "space_group": "P4nc", "property": "lattice thermal conductivity", "of": {"temperature_K": 300}, "method": {"name": "the phonons' Boltzmann equation with three-phonon, four-phonon and isotope scattering, and wave-like tunnelling between branches, on forces from r²SCAN", "program": "The DFT code, phono3py 4.13 and FourPhonon 1.3, with our own scripts for the force constants", "known_error": "In our test of r²SCAN near 300 K on 44 crystals that are bonded in three dimensions, it lay typically 13% above single crystals' measured values and 50% above polycrystals', and one in ten was off by a factor of 2."}, "notes": ["The crystal is taken as perfectly ordered, and any mixing of its elements on one kind of site, as in a solid solution, would usually lower the conductivity, and greatly if their masses differ widely.", "The conductivity is a mean over directions, for the perfect lattice as it is at 0 K, whether or not that survives to this temperature.", "The force constants were fitted to the forces in 40 randomly displaced supercells, with Born charges found by perturbation theory with r²SCAN.", "The strongest bonds set the cubic forces' share, which says little of a loosely held atom.", "The carriers' medians are weighted by the heat that each mode carries, and that of the free path needn't be the product of the other two. These medians follow whichever modes still carry the heat, so more scattering can raise them.", "Branches are counted from the lowest at each wavevector.", "The phonons' mesh has 175 wavevectors, and a listed mode's share of the heat is that of all its equivalent wavevectors together. The modes nearest Γ also stand for the longer waves that the mesh misses, so their shares, and those of the lowest frequencies, depend on the mesh.", "Tunnelling between branches is in the conductivity, and is left out of the shares of the heat and of the medians.", "Wavevectors q are in the reciprocal axes of the conventional cell.", "The remaining notes are on the crystal's structure and ground state.", "The gap in r²SCAN is typically 20 to 30% too narrow, by our tests."], "values": {"conductivity_W_per_m_K": 5.6, "conductivity_by_axis_W_per_m_K": {"a": 5.0, "b": 5.0, "c": 6.9}, "isotopically_pure_conductivity_W_per_m_K": 5.6, "conductivity_in_100_nm_grains_W_per_m_K": 3.5, "conductivity_by_axis_within_one_100_nm_grain_W_per_m_K": {"a": 2.8, "b": 2.8, "c": 4.9}, "frequency_below_which_heat_is_carried_in_100_nm_grains_cm-1": {"50%": 82, "90%": 413}, "percent_of_heat_by_the_lowest_three_branches_in_100_nm_grains": 51, "lattice_thermal_diffusivity_mm2_per_s": 2.6, "isochoric_heat_capacity_MJ_per_m3_K": 2.18, "heat_carriers": {"median_free_path_nm": 67, "median_speed_km_per_s": 3.8, "median_lifetime_ps": 13, "percent_of_heat_capacity_that_carries_half_the_heat": 0.41}, "frequency_below_which_heat_is_carried_cm-1": {"50%": 62, "90%": 346}, "percent_of_heat_by_frequency_cm-1": {"0 to 50": 33, "50 to 100": 40, "100 to 150": 5, "150 to 200": 3, "200 to 250": 2, "250 to 300": 3, "300 to 350": 6, "350 to 400": 4, "400 to 450": 2, "over 450": 4}, "percent_of_heat_by_branch": {"1": 26, "2": 27, "3": 18, "4": 1, "5": 1, "6": 0, "7 to 108": 27}, "modes_that_carry_the_most_heat": [{"branch": 2, "at": "q = (1/5, 0, 0)", "equivalent_wavevectors": 4, "frequency_cm-1": 32, "speed_km_per_s": 4.3, "lifetime_ps": 79, "percent_of_heat": 9.9}, {"branch": 3, "at": "q = (1/5, 0, 0)", "equivalent_wavevectors": 4, "frequency_cm-1": 52, "speed_km_per_s": 6.3, "lifetime_ps": 27, "percent_of_heat": 7.3}, {"branch": 1, "at": "q = (1/5, 0, 1/7)", "equivalent_wavevectors": 8, "frequency_cm-1": 47, "speed_km_per_s": 3.8, "lifetime_ps": 31, "percent_of_heat": 6.0}, {"branch": 1, "at": "q = (1/5, 0, 0)", "equivalent_wavevectors": 4, "frequency_cm-1": 29, "speed_km_per_s": 3.9, "lifetime_ps": 51, "percent_of_heat": 5.1}, {"branch": 3, "at": "q = (1/5, 0, 1/7)", "equivalent_wavevectors": 8, "frequency_cm-1": 82, "speed_km_per_s": 5.8, "lifetime_ps": 11, "percent_of_heat": 4.7}, {"branch": 2, "at": "q = (1/5, 0, 1/7)", "equivalent_wavevectors": 8, "frequency_cm-1": 53, "speed_km_per_s": 4.0, "lifetime_ps": 17, "percent_of_heat": 3.6}, {"branch": 2, "at": "q = (1/5, 1/5, 0)", "equivalent_wavevectors": 4, "frequency_cm-1": 44, "speed_km_per_s": 3.8, "lifetime_ps": 39, "percent_of_heat": 3.3}, {"branch": 1, "at": "q = (0, 0, 1/7)", "equivalent_wavevectors": 2, "frequency_cm-1": 36, "speed_km_per_s": 4.1, "lifetime_ps": 43, "percent_of_heat": 3.1}], "heat_capacity_weighted_anharmonic_linewidth_percent_of_frequency": 2.1, "cubic_forces_at_classical_thermal_displacements_percent_of_harmonic": 13, "four_phonon_percent_of_heat_carrying_phonons_scattering": 6, "tunnelling_percent_of_conductivity": 11}, "structure": {"cell": {"a": 9.319, "c": 5.5}, "sites": [["Li", "2a", 0, 0, -0.0009], ["Sr", "8c", 0.0561, 0.2667, 0.4102], ["Si", "8c", 0.1196, 0.7702, 0.9077], ["N", "8c", 0.0644, 0.2085, 0.9142], ["N", "8c", 0.1729, 0.675, 0.6568], ["F", "2a", 0, 0, 0.371]], "relaxed_in": "r²SCAN", "starting_structure": "a calculated one from the Materials Cloud three-dimensional crystals database, as copied in the data set Massive Atomic Diversity"}, "ground_state": {"method": "r²SCAN", "program": "dft", "energy_above_hull_meV_per_atom": 0, "magnetic_order": "none"}, "notes_on_the_results": {"notes": ["The conductivity would be 7% higher without four-phonon scattering, and unchanged in the relaxation-time approximation.", "Our own correction for the longest sound waves, which phono3py's mesh samples poorly, gives 19% of the conductivity.", "The grains' walls are taken to scatter every phonon. The conductivity in grains includes 0.61 W/(m K) of tunnelling, which was calculated again with the walls' scattering added to the modes' widths. The values by axis within one grain include tunnelling.", "Tunnelling isn't calculated again for the mean values without four-phonon scattering and with one isotope of each element, but is held at 0.61 W/(m K).", "By the fitted force constants, the lowest optical mode at Γ is 78 cm⁻¹, moving the atoms mostly along c, with 90% of its kinetic energy on Sr; and the lowest mode of the waves that double the cell, at X, is 63 cm⁻¹, moving the atoms mostly along c, with 73% of its kinetic energy on Sr, 14% on N and 11% on Si. A mode can be low because its atoms are heavy, so these shares needn't show which atom is held most loosely.", "A separate calculation of its harmonic spectrum, by frozen waves, found no imaginary mode at its own wavevectors."]}, "run_times": {"this_property": ["Drawing of randomly displaced supercells: 3 s on 4 vCPUs (AMD EPYC).", "r²SCAN single point, 44 runs: from 11 s (180 atoms, 1 k-point) to 35 s (180 atoms, 4 k-points) on 16 vCPUs (AMD EPYC), summing to 15 min.", "r²SCAN DFPT permittivity and Born charges with their ground state (36 atoms, 45 k-points, further k-points of its own for the field's response): 27 s on 16 vCPUs (AMD EPYC).", "phono3py and FourPhonon, phonon Boltzmann transport with three-phonon scattering and randomly sampled four-phonon processes, after a fit of force constants to given forces (36 atoms, 175 three-phonon q-points): 6.0 min on 16 vCPUs (AMD EPYC).", "Together these used 5.7 vCPU-hours."]}}